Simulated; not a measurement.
{"material": "amorphous B₀.₉Ca₀.₁O₁.₄₅ on GaSb", "family": "amorphous insulators on silicon, germanium and other cubic channels", "design": {"channel": "GaSb", "host": "B", "guest": "Ca", "share": 0.1, "nitrogen": 0}, "what": "one periodic stack of amorphous B₀.₉Ca₀.₁O₁.₄₅ and GaSb(001), with two interfaces", "formula": "Ca8Ga48B72O128Sb40", "method": "A stack is periodic, with two abrupt interfaces on GaSb(001), and has no native oxide, interlayer, hydrogen or fixed charge. Both of the channel's faces end in Ga. The insulator has just enough extra anions to take the electrons of the faces' cut bonds. The insulator was melted and quenched between the faces by the learned potential PET-MAD, with every mass set to 25 u, under restraints that keep the channel whole, its back bonds free of anions, the anions apart and the film unpolarised. Then r²SCAN relaxed it for up to about eight steps at one k-point, with the channel's inner planes held, and lined up the two sides by the potentials at their atoms. The insulator's edges are medians over 6 cells of the glass alone, which PET-MAD quenched and r²SCAN relaxed. They are from PBE0 with 1/ε∞ of exact exchange, in one snapshot of PET-MAD's zero-point and 300 K vibrations. The channel's edges are HSE06's at r²SCAN's lattice, with the valence edge raised as spin–orbit coupling raises r²SCAN's. The code is our DFT code, but for the channel's lattice and spin–orbit shift and the glass's ε∞, which are VASP's.", "check_against_measurements": {"summary": "This method failed its check, against internal photoemission from one group on 12 channels and photoemission from seven groups on silicon. Between channels, a change in the insulator's conduction edge over the channel's valence edge was 0.68 eV off (root mean square), where 0.5 was allowed and predicting no change gives 0.70. A change of insulator was 0.69 eV off for electrons, against 0.64, and 0.87 for holes, against 0.92. Without silica, both were about twice as far off as predicting no change. Against internal photoemission, the conduction edges of insulators other than silica lay 0.5 eV too low on silicon, on average, and 0.5 eV too high on germanium. Barriers for holes were 0.7 eV too high on average, and Al₂O₃'s and HfO₂'s on silicon 0.9 to 2.3 eV too high. Nine of the alloy channels weren't compared, SiGe among them. The channel's gap, which the barrier for electrons subtracts, is unchecked, as are the density, the permittivity and the bonds.", "properties": {}}, "caveats": ["The potential feels no long-range field, and it sets where the ions near the interface end up, and so the interface's dipole. Melting eight pairs again in r²SCAN moved their mean barriers by up to 0.7 eV, and the standard errors leave that out.", "A stack has a gap if r²SCAN gives it over 0.3 eV at its one k-point. The others are averaged in, and the mean is unsound if they are the majority.", "By our own rule, a cell is partly crystallised if its cations' strongest Bragg peak is over half a perfect crystal's. Glassy ones have 0.15 to 0.4 of it, and some lie between.", "The hybrid's gaps of these glasses can miss those of real films by about 2 eV either way. Silica's is 9.9 eV against a measured 8.9 (Afanas'ev and Stesmans, 2000)."], "this_stack": {"electron_barrier_ev": 3.282, "hole_barrier_ev": 5.674, "r2scan_gap_at_one_k_point_ev": 1.093}, "mean_of_all_stacks": {"electron_barrier_ev": 3.424, "hole_barrier_ev": 5.532, "percent_with_a_gap": 90.0}, "partly_crystallised": false, "strongest_bragg_peak_of_the_cations": 0.088, "mean_atom_of_the_channel_faces": {"bonds_to_insulator_anions": 2.0, "bonds_to_insulator_cations": 0.125, "bonds_along_the_face": 0.0, "share_with_under_four_bonds": 0.062}, "largest_force_left_ev_angstrom": 0.43, "quench_ps": 14.4, "structure_from_learned_potential": {"lattice_angstrom": [[12.272, 0.0, 0.0], [0.0, 12.272, 0.0], [0.0, 0.0, 36.133]], "sites_fractional": [["Ga", 0.9731, 0.9819, 0.4203], ["Ga", 0.2392, 0.2379, 0.4202], ["Ga", 0.0198, 0.5344, 0.4162], ["Ga", 0.2212, 0.7352, 0.4165], ["Ga", 0.4738, 0.98, 0.4246], ["Ga", 0.8153, 0.2307, 0.4357], ["Ga", 0.4421, 0.4661, 0.4283], ["Ga", 0.7954, 0.7774, 0.4271], ["Sb", 0.1191, 0.3725, 0.3799], ["Sb", 0.3721, 0.1185, 0.3805], ["Sb", 0.1158, 0.8762, 0.377], ["Sb", 0.3731, 0.6239, 0.3816], ["Sb", 0.6225, 0.3613, 0.394], ["Sb", 0.872, 0.121, 0.3765], ["Sb", 0.6268, 0.8692, 0.3867], ["Sb", 0.8673, 0.6295, 0.379], ["Ga", 0.9996, 0.25, 0.3375], ["Ga", 0.2473, 0.9973, 0.3383], ["Ga", 0.9969, 0.7466, 0.3372], ["Ga", 0.2494, 0.4979, 0.3393], ["Ga", 0.5046, 0.2542, 0.3427], ["Ga", 0.7381, 0.9918, 0.3393], ["Ga", 0.5041, 0.7484, 0.3409], ["Ga", 0.7341, 0.4894, 0.3436], ["Sb", 0.125, 0.125, 0.2972], ["Sb", 0.375, 0.375, 0.2972], ["Sb", 0.125, 0.625, 0.2972], ["Sb", 0.375, 0.875, 0.2972], ["Sb", 0.625, 0.125, 0.2972], ["Sb", 0.875, 0.375, 0.2972], ["Sb", 0.625, 0.625, 0.2972], ["Sb", 0.875, 0.875, 0.2972], ["Ga", 0.0, 0.0, 0.2547], ["Ga", 0.25, 0.25, 0.2547], ["Ga", 0.0, 0.5, 0.2547], ["Ga", 0.25, 0.75, 0.2547], ["Ga", 0.5, 0.0, 0.2547], ["Ga", 0.75, 0.25, 0.2547], ["Ga", 0.5, 0.5, 0.2547], ["Ga", 0.75, 0.75, 0.2547], ["Sb", 0.125, 0.375, 0.2123], ["Sb", 0.375, 0.125, 0.2123], ["Sb", 0.125, 0.875, 0.2123], ["Sb", 0.375, 0.625, 0.2123], ["Sb", 0.625, 0.375, 0.2123], ["Sb", 0.875, 0.125, 0.2123], ["Sb", 0.625, 0.875, 0.2123], ["Sb", 0.875, 0.625, 0.2123], ["Ga", 0.0, 0.25, 0.1698], ["Ga", 0.25, 0.0, 0.1698], ["Ga", 0.0, 0.75, 0.1698], ["Ga", 0.25, 0.5, 0.1698], ["Ga", 0.5, 0.25, 0.1698], ["Ga", 0.75, 0.0, 0.1698], ["Ga", 0.5, 0.75, 0.1698], ["Ga", 0.75, 0.5, 0.1698], ["Sb", 0.125, 0.125, 0.1274], ["Sb", 0.375, 0.375, 0.1274], ["Sb", 0.125, 0.625, 0.1274], ["Sb", 0.375, 0.875, 0.1274], ["Sb", 0.625, 0.125, 0.1274], ["Sb", 0.875, 0.375, 0.1274], ["Sb", 0.625, 0.625, 0.1274], ["Sb", 0.875, 0.875, 0.1274], ["Ga", 0.999, 0.0059, 0.0846], ["Ga", 0.2529, 0.2461, 0.0835], ["Ga", 0.0042, 0.5008, 0.0821], ["Ga", 0.2493, 0.7482, 0.0838], ["Ga", 0.5023, 0.0003, 0.0844], ["Ga", 0.7455, 0.2538, 0.0863], ["Ga", 0.4884, 0.5121, 0.0841], ["Ga", 0.7521, 0.7475, 0.0845], ["Sb", 0.1282, 0.367, 0.0394], ["Sb", 0.3832, 0.1262, 0.0407], ["Sb", 0.1241, 0.8788, 0.0423], ["Sb", 0.3559, 0.6191, 0.0376], ["Sb", 0.6202, 0.3837, 0.0466], ["Sb", 0.8707, 0.1332, 0.0448], ["Sb", 0.6275, 0.8732, 0.043], ["Sb", 0.8816, 0.6352, 0.0398], ["Ga", 0.9744, 0.2696, 0.9991], ["Ga", 0.2769, 0.9751, 0.002], ["Ga", 0.9761, 0.7921, 0.9967], ["Ga", 0.2197, 0.4839, 0.9857], ["Ga", 0.513, 0.2578, 0.0008], ["Ga", 0.7787, 0.98, 0.0045], ["Ga", 0.4864, 0.7574, 0.0034], ["Ga", 0.762, 0.4845, 0.0052], ["O", 0.7699, 0.979, 0.6703], ["B", 0.5198, 0.0079, 0.4963], ["O", 0.3924, 0.8666, 0.9835], ["B", 0.4519, 0.3813, 0.7679], ["O", 0.1652, 0.788, 0.904], ["O", 0.8753, 0.3584, 0.4506], ["B", 0.519, 0.9341, 0.7784], ["O", 0.7908, 0.0921, 0.7864], ["O", 0.1133, 0.6161, 0.6763], ["O", 0.5616, 0.4362, 0.8819], ["O", 0.0352, 0.4137, 0.7877], ["O", 0.5347, 0.1999, 0.8375], ["O", 0.4915, 0.0361, 0.766], ["O", 0.3181, 0.8269, 0.6027], ["B", 0.8093, 0.2743, 0.5932], ["O", 0.9185, 0.4573, 0.738], ["O", 0.5469, 0.0607, 0.9444], ["O", 0.3584, 0.506, 0.4726], ["O", 0.1495, 0.6597, 0.8551], ["B", 0.213, 0.7237, 0.8781], ["O", 0.8618, 0.8563, 0.5459], ["Ca", 0.4895, 0.6232, 0.7221], ["B", 0.1263, 0.3277, 0.5046], ["O", 0.1583, 0.9262, 0.5865], ["O", 0.3608, 0.3238, 0.7571], ["B", 0.2369, 0.7262, 0.7579], ["B", 0.5508, 0.8247, 0.8352], ["O", 0.7497, 0.4141, 0.5262], ["B", 0.4879, 0.1934, 0.6249], ["O", 0.1913, 0.0564, 0.7077], ["B", 0.2127, 0.8297, 0.594], ["O", 0.7287, 0.55, 0.6147], ["B", 0.4203, 0.4383, 0.9591], ["O", 0.3075, 0.0889, 0.7607], ["O", 0.5832, 0.9413, 0.5177], ["B", 0.4743, 0.3784, 0.602], ["B", 0.0407, 0.1261, 0.7648], ["O", 0.7055, 0.1154, 0.8443], ["O", 0.4921, 0.4565, 0.7436], ["O", 0.5223, 0.3428, 0.5691], ["O", 0.4335, 0.5703, 0.8622], ["O", 0.8445, 0.4382, 0.7977], ["B", 0.412, 0.0849, 0.7469], ["O", 0.0882, 0.5203, 0.9666], ["O", 0.774, 0.5113, 0.9551], ["B", 0.0919, 0.5699, 0.8667], ["B", 0.8466, 0.5316, 0.7255], ["O", 0.4468, 0.5353, 0.6682], ["O", 0.8118, 0.0924, 0.7214], ["B", 0.7486, 0.6075, 0.4857], ["B", 0.1232, 0.1604, 0.5407], ["B", 0.8452, 0.6572, 0.6778], ["B", 0.2153, 0.1043, 0.7399], ["O", 0.7824, 0.5947, 0.7479], ["O", 0.0171, 0.525, 0.8426], ["B", 0.0772, 0.1371, 0.864], ["O", 0.1477, 0.2061, 0.8504], ["B", 0.5211, 0.5393, 0.8833], ["B", 0.6495, 0.3776, 0.8707], ["B", 0.8596, 0.7717, 0.5717], ["O", 0.5646, 0.6959, 0.9665], ["O", 0.1803, 0.8908, 0.6736], ["B", 0.07, 0.7873, 0.7982], ["O", 0.1139, 0.5302, 0.9016], ["O", 0.432, 0.1322, 0.7124], ["B", 0.3369, 0.994, 0.5256], ["O", 0.6233, 0.9271, 0.6345], ["O", 0.9799, 0.8548, 0.9049], ["O", 0.7073, 0.9538, 0.5656], ["O", 0.8021, 0.6772, 0.8071], ["B", 0.0785, 0.4541, 0.8207], ["O", 0.2895, 0.9887, 0.9508], ["Ca", 0.059, 0.7767, 0.6579], ["O", 0.4231, 0.0462, 0.5104], ["B", 0.8687, 0.4547, 0.953], ["O", 0.6221, 0.3359, 0.4868], ["O", 0.3673, 0.2959, 0.8442], ["O", 0.8043, 0.8899, 0.8859], ["B", 0.7901, 0.3722, 0.8214], ["O", 0.2841, 0.9092, 0.5083], ["O", 0.3293, 0.3418, 0.4445], ["O", 0.3627, 0.6454, 0.6206], ["O", 0.8927, 0.9179, 0.716], ["B", 0.5431, 0.875, 0.6163], ["B", 0.0533, 0.9856, 0.815], ["O", 0.4508, 0.9105, 0.9209], ["O", 0.7235, 0.4218, 0.8466], ["O", 0.145, 0.7393, 0.5933], ["Ca", 0.3899, 0.3752, 0.6977], ["O", 0.6039, 0.9401, 0.701], ["B", 0.0499, 0.5036, 0.9321], ["O", 0.371, 0.893, 0.4472], ["O", 0.7669, 0.7192, 0.5824], ["O", 0.5591, 0.6132, 0.9087], ["O", 0.4292, 0.3325, 0.9688], ["B", 0.9628, 0.3939, 0.4703], ["O", 0.3199, 0.6883, 0.7439], ["O", 0.5051, 0.3552, 0.8008], ["O", 0.7306, 0.1791, 0.4856], ["O", 0.9457, 0.1767, 0.7577], ["O", 0.8442, 0.1929, 0.5781], ["B", 0.7862, 0.4686, 0.5989], ["B", 0.1692, 0.5304, 0.6803], ["O", 0.6138, 0.7456, 0.7061], ["O", 0.2344, 0.7723, 0.467], ["O", 0.5394, 0.1635, 0.5928], ["B", 0.2383, 0.9734, 0.6855], ["O", 0.1261, 0.2914, 0.9291], ["O", 0.1304, 0.1137, 0.575], ["O", 0.7362, 0.0445, 0.9595], ["O", 0.8892, 0.9048, 0.9814], ["B", 0.8488, 0.1198, 0.7559], ["O", 0.0534, 0.7541, 0.9554], ["O", 0.6046, 0.1969, 0.5341], ["B", 0.2965, 0.4149, 0.4715], ["O", 0.0336, 0.0462, 0.8451], ["Ca", 0.2402, 0.3524, 0.8854], ["B", 0.6014, 0.9345, 0.555], ["B", 0.7913, 0.9453, 0.5423], ["O", 0.8826, 0.3853, 0.9841], ["O", 0.4855, 0.7911, 0.6313], ["O", 0.1314, 0.6226, 0.4299], ["O", 0.4434, 0.482, 0.6042], ["O", 0.3185, 0.4747, 0.9477], ["O", 0.9064, 0.7401, 0.8585], ["O", 0.5067, 0.5096, 0.9618], ["B", 0.8956, 0.8247, 0.882], ["O", 0.7674, 0.3617, 0.6092], ["B", 0.4202, 0.5542, 0.6336], ["O", 0.2, 0.4078, 0.4919], ["O", 0.815, 0.6991, 0.6444], ["B", 0.5869, 0.8413, 0.7196], ["B", 0.4142, 0.0778, 0.68], ["O", 0.9444, 0.4702, 0.9259], ["O", 0.0828, 0.0058, 0.4558], ["O", 0.347, 0.9908, 0.6753], ["O", 0.6604, 0.2704, 0.8815], ["O", 0.4672, 0.1147, 0.6492], ["B", 0.7677, 0.1568, 0.8165], ["B", 0.663, 0.946, 0.669], ["O", 0.811, 0.7864, 0.7543], ["O", 0.0459, 0.022, 0.7792], ["B", 0.0556, 0.2116, 0.9293], ["B", 0.4645, 0.2877, 0.8285], ["B", 0.1968, 0.0238, 0.5742], ["B", 0.6918, 0.8849, 0.8785], ["B", 0.6813, 0.4259, 0.4962], ["O", 0.6759, 0.522, 0.4773], ["O", 0.6334, 0.1918, 0.982], ["O", 0.1794, 0.4304, 0.8309], ["O", 0.0301, 0.1399, 0.8995], ["O", 0.5543, 0.0375, 0.4623], ["B", 0.9323, 0.4331, 0.7752], ["O", 0.5252, 0.9, 0.5792], ["Ca", 0.2374, 0.2815, 0.7999], ["B", 0.6292, 0.1941, 0.8555], ["B", 0.8229, 0.9977, 0.7029], ["O", 0.986, 0.7168, 0.7982], ["B", 0.8129, 0.5011, 0.537], ["Ca", 0.1524, 0.6108, 0.4911], ["O", 0.5376, 0.8491, 0.7548], ["O", 0.1508, 0.7709, 0.7713], ["B", 0.0583, 0.7386, 0.5679], ["O", 0.8036, 0.2622, 0.8163], ["O", 0.5298, 0.9172, 0.8155], ["O", 0.0693, 0.7356, 0.5312], ["B", 0.6501, 0.238, 0.5035], ["B", 0.0667, 0.7955, 0.9217], ["O", 0.4795, 0.7405, 0.8361], ["O", 0.2245, 0.4452, 0.6831], ["O", 0.8391, 0.5516, 0.6876], ["B", 0.8969, 0.7109, 0.8223], ["O", 0.65, 0.816, 0.8532], ["B", 0.554, 0.2368, 0.5651], ["O", 0.1377, 0.1745, 0.7552], ["B", 0.6397, 0.1019, 0.9612], ["B", 0.8118, 0.0969, 0.4895], ["O", 0.7489, 0.7005, 0.4674], ["O", 0.0192, 0.3267, 0.4944], ["B", 0.388, 0.7515, 0.6184], ["B", 0.8653, 0.8123, 0.7231], ["O", 0.9974, 0.4991, 0.4664], ["B", 0.3007, 0.8605, 0.4737], ["O", 0.8229, 0.0136, 0.5142], ["O", 0.8845, 0.1096, 0.4621], ["Ca", 0.0045, 0.8938, 0.5012], ["O", 0.9022, 0.8698, 0.4452], ["B", 0.1132, 0.0976, 0.4743], ["B", 0.4111, 0.6799, 0.8576], ["B", 0.7974, 0.6835, 0.7692], ["O", 0.1662, 0.185, 0.4608], ["O", 0.3222, 0.73, 0.8726], ["O", 0.4582, 0.302, 0.6306], ["O", 0.9036, 0.7332, 0.6988], ["O", 0.1561, 0.2644, 0.5341], ["O", 0.8207, 0.5911, 0.5154], ["O", 0.9884, 0.1797, 0.9589], ["B", 0.5432, 0.6065, 0.9462], ["O", 0.958, 0.741, 0.5863], ["O", 0.8605, 0.493, 0.5712], ["B", 0.5429, 0.9731, 0.9208], ["O", 0.2959, 0.0364, 0.5575], ["B", 0.7685, 0.6552, 0.6139], ["B", 0.377, 0.9217, 0.9495], ["O", 0.0741, 0.8762, 0.82], ["O", 0.09, 0.0904, 0.5124], ["Ca", 0.9, 0.0238, 0.9292], ["O", 0.6299, 0.9547, 0.8985]]}, "structure_after_r2scan": {"lattice_angstrom": [[12.272, 0.0, 0.0], [0.0, 12.272, 0.0], [0.0, 0.0, 36.133]], "sites_fractional": [["Ga", 0.9862, 0.9774, 0.4154], ["Ga", 0.2429, 0.2424, 0.4189], ["Ga", 0.0241, 0.5394, 0.4185], ["Ga", 0.2312, 0.7338, 0.4161], ["Ga", 0.4819, 0.9893, 0.4219], ["Ga", 0.8233, 0.2393, 0.4322], ["Ga", 0.4484, 0.4663, 0.4273], ["Ga", 0.7967, 0.7867, 0.426], ["Sb", 0.1204, 0.3781, 0.3808], ["Sb", 0.3721, 0.1212, 0.3793], ["Sb", 0.1251, 0.87, 0.3752], ["Sb", 0.3795, 0.6217, 0.381], ["Sb", 0.6265, 0.3594, 0.3952], ["Sb", 0.8804, 0.1217, 0.3756], ["Sb", 0.6309, 0.8747, 0.386], ["Sb", 0.8694, 0.6307, 0.3811], ["Ga", 0.0042, 0.2542, 0.3371], ["Ga", 0.2493, 0.9996, 0.3372], ["Ga", 0.9959, 0.7449, 0.3371], ["Ga", 0.2508, 0.4997, 0.3388], ["Ga", 0.5062, 0.2554, 0.3422], ["Ga", 0.7419, 0.9956, 0.3388], ["Ga", 0.5078, 0.7517, 0.3405], ["Ga", 0.7368, 0.4908, 0.3439], ["Sb", 0.125, 0.125, 0.2972], ["Sb", 0.375, 0.375, 0.2972], ["Sb", 0.125, 0.625, 0.2972], ["Sb", 0.375, 0.875, 0.2972], ["Sb", 0.625, 0.125, 0.2972], ["Sb", 0.875, 0.375, 0.2972], ["Sb", 0.625, 0.625, 0.2972], ["Sb", 0.875, 0.875, 0.2972], ["Ga", 0.0, 0.0, 0.2547], ["Ga", 0.25, 0.25, 0.2547], ["Ga", 0.0, 0.5, 0.2547], ["Ga", 0.25, 0.75, 0.2547], ["Ga", 0.5, 0.0, 0.2547], ["Ga", 0.75, 0.25, 0.2547], ["Ga", 0.5, 0.5, 0.2547], ["Ga", 0.75, 0.75, 0.2547], ["Sb", 0.125, 0.375, 0.2123], ["Sb", 0.375, 0.125, 0.2123], ["Sb", 0.125, 0.875, 0.2123], ["Sb", 0.375, 0.625, 0.2123], ["Sb", 0.625, 0.375, 0.2123], ["Sb", 0.875, 0.125, 0.2123], ["Sb", 0.625, 0.875, 0.2123], ["Sb", 0.875, 0.625, 0.2123], ["Ga", 0.0, 0.25, 0.1698], ["Ga", 0.25, 0.0, 0.1698], ["Ga", 0.0, 0.75, 0.1698], ["Ga", 0.25, 0.5, 0.1698], ["Ga", 0.5, 0.25, 0.1698], ["Ga", 0.75, 0.0, 0.1698], ["Ga", 0.5, 0.75, 0.1698], ["Ga", 0.75, 0.5, 0.1698], ["Sb", 0.125, 0.125, 0.1274], ["Sb", 0.375, 0.375, 0.1274], ["Sb", 0.125, 0.625, 0.1274], ["Sb", 0.375, 0.875, 0.1274], ["Sb", 0.625, 0.125, 0.1274], ["Sb", 0.875, 0.375, 0.1274], ["Sb", 0.625, 0.625, 0.1274], ["Sb", 0.875, 0.875, 0.1274], ["Ga", 0.9989, 0.0068, 0.0858], ["Ga", 0.2516, 0.2465, 0.0841], ["Ga", 0.0053, 0.4984, 0.0827], ["Ga", 0.2487, 0.7483, 0.0847], ["Ga", 0.5011, 0.0014, 0.0854], ["Ga", 0.7428, 0.2562, 0.0868], ["Ga", 0.4875, 0.5116, 0.0844], ["Ga", 0.7534, 0.7452, 0.0856], ["Sb", 0.1266, 0.3651, 0.0395], ["Sb", 0.3822, 0.1266, 0.0414], ["Sb", 0.1242, 0.8792, 0.0443], ["Sb", 0.3524, 0.6176, 0.0383], ["Sb", 0.6175, 0.3842, 0.046], ["Sb", 0.8682, 0.1322, 0.0465], ["Sb", 0.6259, 0.8705, 0.0456], ["Sb", 0.881, 0.6309, 0.0408], ["Ga", 0.97, 0.2669, 0.0009], ["Ga", 0.2764, 0.9737, 0.0046], ["Ga", 0.9798, 0.7863, 0.0007], ["Ga", 0.2227, 0.4873, 0.988], ["Ga", 0.5134, 0.2537, 0.0014], ["Ga", 0.7783, 0.9739, 0.009], ["Ga", 0.4866, 0.7556, 0.007], ["Ga", 0.7596, 0.4858, 0.0057], ["O", 0.737, 0.9893, 0.674], ["B", 0.535, 0.0295, 0.4923], ["O", 0.3929, 0.8657, 0.9868], ["B", 0.4562, 0.3527, 0.7754], ["O", 0.1569, 0.7822, 0.9041], ["O", 0.8796, 0.3653, 0.4505], ["B", 0.5105, 0.949, 0.7737], ["O", 0.7667, 0.1027, 0.7964], ["O", 0.0868, 0.5752, 0.6688], ["O", 0.5324, 0.4538, 0.8839], ["O", 0.0154, 0.4161, 0.7883], ["O", 0.5297, 0.1903, 0.8542], ["O", 0.4798, 0.0497, 0.7604], ["O", 0.3406, 0.828, 0.6086], ["B", 0.8554, 0.2931, 0.5864], ["O", 0.8869, 0.4713, 0.7436], ["O", 0.5464, 0.0599, 0.9465], ["O", 0.3601, 0.5085, 0.4717], ["O", 0.1542, 0.6487, 0.8565], ["B", 0.209, 0.726, 0.8774], ["O", 0.8915, 0.8736, 0.5493], ["Ca", 0.5102, 0.6036, 0.7342], ["B", 0.133, 0.3221, 0.5022], ["O", 0.1829, 0.9277, 0.591], ["O", 0.3666, 0.2947, 0.7635], ["B", 0.2507, 0.6868, 0.7681], ["B", 0.5541, 0.8507, 0.8316], ["O", 0.7861, 0.4353, 0.5255], ["B", 0.4541, 0.1988, 0.6246], ["O", 0.1552, 0.0193, 0.7144], ["B", 0.2368, 0.8311, 0.5973], ["O", 0.7738, 0.5614, 0.6151], ["B", 0.4192, 0.4259, 0.9588], ["O", 0.2911, 0.0774, 0.7587], ["O", 0.6137, 0.9756, 0.5125], ["B", 0.4821, 0.39, 0.6112], ["B", 0.0124, 0.0956, 0.7708], ["O", 0.7156, 0.1433, 0.8578], ["O", 0.4974, 0.4306, 0.7525], ["O", 0.5397, 0.3595, 0.5799], ["O", 0.4319, 0.5989, 0.8557], ["O", 0.8333, 0.4578, 0.8061], ["B", 0.3924, 0.0904, 0.7429], ["O", 0.0891, 0.5142, 0.9677], ["O", 0.7742, 0.51, 0.9553], ["B", 0.0945, 0.5605, 0.8684], ["B", 0.8129, 0.544, 0.7318], ["O", 0.445, 0.5266, 0.6815], ["O", 0.7645, 0.075, 0.7318], ["B", 0.7552, 0.6279, 0.4858], ["B", 0.1347, 0.1556, 0.5391], ["B", 0.8509, 0.6629, 0.6844], ["B", 0.1885, 0.0768, 0.7437], ["O", 0.7439, 0.6034, 0.7543], ["O", 0.019, 0.5192, 0.8443], ["B", 0.0796, 0.1096, 0.8689], ["O", 0.1422, 0.1829, 0.8536], ["B", 0.495, 0.5589, 0.8837], ["B", 0.6253, 0.4008, 0.8747], ["B", 0.889, 0.7896, 0.5745], ["O", 0.5645, 0.6858, 0.9714], ["O", 0.1642, 0.8623, 0.6763], ["B", 0.076, 0.7611, 0.8003], ["O", 0.1176, 0.5176, 0.9025], ["O", 0.4007, 0.138, 0.7078], ["B", 0.3552, 0.9954, 0.5244], ["O", 0.6071, 0.9528, 0.6294], ["O", 0.9715, 0.8442, 0.9115], ["O", 0.7271, 0.9618, 0.5636], ["O", 0.7917, 0.6865, 0.8115], ["B", 0.0692, 0.4427, 0.8214], ["O", 0.2883, 0.9842, 0.9531], ["Ca", 0.0595, 0.7466, 0.6525], ["O", 0.4377, 0.0529, 0.5094], ["B", 0.8681, 0.4518, 0.9539], ["O", 0.6411, 0.3515, 0.4953], ["O", 0.3559, 0.2733, 0.8483], ["O", 0.8027, 0.8889, 0.8884], ["B", 0.7625, 0.3936, 0.8247], ["O", 0.3066, 0.9074, 0.508], ["O", 0.3381, 0.3433, 0.4431], ["O", 0.3815, 0.6573, 0.637], ["O", 0.8661, 0.9168, 0.7148], ["B", 0.5552, 0.8819, 0.6069], ["B", 0.0558, 0.9569, 0.8201], ["O", 0.4518, 0.9067, 0.9242], ["O", 0.6952, 0.4444, 0.8491], ["O", 0.1745, 0.7383, 0.5917], ["Ca", 0.384, 0.3648, 0.7057], ["O", 0.5613, 0.935, 0.6938], ["B", 0.0514, 0.4949, 0.9335], ["O", 0.3877, 0.8973, 0.4465], ["O", 0.7975, 0.7408, 0.588], ["O", 0.5142, 0.6263, 0.9128], ["O", 0.4372, 0.3192, 0.9648], ["B", 0.9684, 0.3962, 0.4705], ["O", 0.3418, 0.6596, 0.7576], ["O", 0.5058, 0.3251, 0.8089], ["O", 0.7427, 0.1893, 0.4958], ["O", 0.922, 0.1473, 0.7594], ["O", 0.883, 0.2096, 0.5709], ["B", 0.8326, 0.4878, 0.5956], ["B", 0.1501, 0.4993, 0.6789], ["O", 0.5935, 0.7448, 0.7061], ["O", 0.2505, 0.7753, 0.466], ["O", 0.5096, 0.173, 0.5932], ["B", 0.2102, 0.9514, 0.6887], ["O", 0.1147, 0.2808, 0.9305], ["O", 0.1449, 0.1091, 0.5736], ["O", 0.7327, 0.0321, 0.9631], ["O", 0.8902, 0.8985, 0.9865], ["B", 0.8172, 0.1082, 0.7633], ["O", 0.063, 0.7513, 0.9598], ["O", 0.6161, 0.2161, 0.5428], ["B", 0.3016, 0.415, 0.4699], ["O", 0.0531, 0.0081, 0.8526], ["Ca", 0.2295, 0.3367, 0.8882], ["B", 0.6238, 0.9522, 0.549], ["B", 0.8175, 0.959, 0.5427], ["O", 0.8799, 0.3835, 0.9852], ["O", 0.5207, 0.7821, 0.6196], ["O", 0.135, 0.629, 0.4321], ["O", 0.4617, 0.4957, 0.6163], ["O", 0.3151, 0.4595, 0.9488], ["O", 0.9096, 0.7423, 0.8606], ["O", 0.5004, 0.5032, 0.9643], ["B", 0.893, 0.8221, 0.8858], ["O", 0.8216, 0.3792, 0.6048], ["B", 0.4317, 0.5596, 0.647], ["O", 0.2068, 0.403, 0.4905], ["O", 0.8524, 0.7052, 0.6489], ["B", 0.5582, 0.8412, 0.7161], ["B", 0.3731, 0.0791, 0.6766], ["O", 0.9453, 0.4651, 0.9269], ["O", 0.089, 0.0113, 0.4528], ["O", 0.3121, 0.9875, 0.6769], ["O", 0.6488, 0.3005, 0.8897], ["O", 0.4094, 0.1159, 0.6434], ["B", 0.7496, 0.1778, 0.8238], ["B", 0.6333, 0.9556, 0.6661], ["O", 0.7929, 0.7926, 0.7578], ["O", 0.0084, 0.9967, 0.7882], ["B", 0.0471, 0.1985, 0.9315], ["B", 0.4584, 0.2652, 0.8374], ["B", 0.2152, 0.0224, 0.5744], ["B", 0.6917, 0.8913, 0.8789], ["B", 0.7053, 0.441, 0.4987], ["O", 0.6897, 0.5356, 0.4797], ["O", 0.6363, 0.1821, 0.9867], ["O", 0.1658, 0.4027, 0.8302], ["O", 0.0281, 0.1184, 0.9034], ["O", 0.5587, 0.0621, 0.4579], ["B", 0.9118, 0.4456, 0.7803], ["O", 0.5435, 0.9081, 0.57], ["Ca", 0.2325, 0.251, 0.8036], ["B", 0.6284, 0.2102, 0.8685], ["B", 0.7881, 0.9952, 0.7073], ["O", 0.9756, 0.7155, 0.7995], ["B", 0.8433, 0.5279, 0.5342], ["Ca", 0.175, 0.6115, 0.4906], ["O", 0.5151, 0.858, 0.752], ["O", 0.1522, 0.7135, 0.7764], ["B", 0.0854, 0.7449, 0.5669], ["O", 0.7639, 0.2851, 0.8151], ["O", 0.5408, 0.9405, 0.8097], ["O", 0.0894, 0.74, 0.5306], ["B", 0.6671, 0.2531, 0.512], ["B", 0.0648, 0.7882, 0.9255], ["O", 0.474, 0.7758, 0.8345], ["O", 0.2135, 0.4245, 0.6885], ["O", 0.8086, 0.5664, 0.694], ["B", 0.8909, 0.7154, 0.8249], ["O", 0.653, 0.8369, 0.8492], ["B", 0.5545, 0.2518, 0.5713], ["O", 0.1137, 0.1395, 0.7631], ["B", 0.6396, 0.0941, 0.9649], ["B", 0.8254, 0.113, 0.4922], ["O", 0.7426, 0.7202, 0.4677], ["O", 0.0253, 0.3242, 0.4929], ["B", 0.4139, 0.7518, 0.6217], ["B", 0.8539, 0.8141, 0.7273], ["O", 0.0033, 0.5017, 0.4688], ["B", 0.319, 0.8618, 0.4727], ["O", 0.8513, 0.0251, 0.5151], ["O", 0.8852, 0.1264, 0.4619], ["Ca", 0.0151, 0.8924, 0.4962], ["O", 0.9095, 0.8742, 0.4434], ["B", 0.1217, 0.0992, 0.4726], ["B", 0.4064, 0.7085, 0.8538], ["B", 0.7759, 0.693, 0.7744], ["O", 0.1734, 0.1897, 0.4609], ["O", 0.3134, 0.7518, 0.8681], ["O", 0.4443, 0.3078, 0.6354], ["O", 0.907, 0.7288, 0.7091], ["O", 0.1617, 0.261, 0.5328], ["O", 0.8335, 0.6206, 0.5144], ["O", 0.979, 0.1719, 0.9612], ["B", 0.5269, 0.6042, 0.9501], ["O", 0.9879, 0.7537, 0.5878], ["O", 0.8993, 0.5233, 0.5674], ["B", 0.5414, 0.9717, 0.9232], ["O", 0.3124, 0.0342, 0.5568], ["B", 0.8047, 0.6685, 0.6168], ["B", 0.377, 0.9189, 0.9526], ["O", 0.1019, 0.8544, 0.8179], ["O", 0.104, 0.0848, 0.5111], ["Ca", 0.8969, 0.0125, 0.9355], ["O", 0.6272, 0.9532, 0.9003]]}, "definitions": "The barrier for holes is the channel's valence edge less the insulator's, and that for electrons is the insulator's conduction edge less the channel's. By our own rule, the glass's valence edge passes over one filled level for every 20 anions, which in oxides usually puts it 0.2 to 0.7 eV under the highest, and with nitrogen can put it further. Its conduction edge passes over up to as many empty levels that are spread over fewer than ten atoms.", "run_times": ["r²SCAN and HSE06 on the channel's crystal in our DFT code (8 atoms): 64 s on 16 vCPUs (AMD EPYC).", "melt, quench and vibrations of the glass with PET-MAD, 6 runs (130 atoms): 1,151 to 3,018 s each on 4 vCPUs (AMD EPYC, Intel Xeon).", "r²SCAN relaxation of the glass in our DFT code, 6 runs (130 atoms): 598 to 2,719 s each on 16 vCPUs (AMD EPYC, Intel Xeon).", "levels of the glass in our DFT code, once with HSE06 and twice with dielectric-dependent PBE0, 6 runs (130 atoms): 242 to 724 s each on 16 vCPUs (AMD EPYC, Intel Xeon).", "melt and quench of the insulator on the channel with PET-MAD, 10 runs (296 atoms): 656 to 1,922 s each on 16 vCPUs (AMD EPYC, Intel Xeon).", "r²SCAN relaxation of the stack in our DFT code, 10 runs (296 atoms): 327 to 1,690 s each on 16 vCPUs (AMD EPYC, Intel Xeon)."]}